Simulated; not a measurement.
{"formula": "Tl3MnBr6", "space_group": "P-1", "property": "Bader charges", "method": {"name": "r²SCAN+U+rVV10 (U = 1.7 eV on Mn), with Bader's analysis of the density", "program": "our DFT code", "known_error": "In our tests on over 100 crystals, our DFT code's and VASP's mean charges of an element differed by 0.01 e in the median, and by about 0.3 e at most, in perchlorates, where our DFT code's match a calculation with all the electrons."}, "notes": ["Sites are numbered by element in the order of the structure's list, and are given only where an element's atoms differ by 0.05 e or more.", "A Bader charge is not an oxidation state: in a salt it's usually smaller, and in an alloy it also counts how the atoms share the space.", "Our own script averages the atoms' charges, and gives any maximum of the density on a bond between two like atoms of a non-metal or metalloid to those atoms.", "The values leave out spin–orbit coupling.", "The remaining notes are on the crystal's structure and ground state.", "In our tests on five chlorides and bromides, the gap in r²SCAN with a U was up to 1.5 eV too narrow.", "r²SCAN+U+rVV10 can choose the wrong magnetic order, or give one to a crystal that really has none."], "caution": "The crystal's structure or ground state is in some doubt; see the notes after the results.", "structure": {"cell": {"a": 7.138, "b": 13.43, "c": 13.647, "alpha": 73.64, "beta": 88.66, "gamma": 88.65}, "sites": [["Tl", "1a", 0, 0, 0], ["Tl", "1e", 0.5, 0.5, 0], ["Tl", "1f", 0.5, 0, 0.5], ["Tl", "1g", 0, 0.5, 0.5], ["Tl", "2i", 0.0244, 0.1695, 0.5811], ["Tl", "2i", 0.0475, 0.6769, 0.0718], ["Tl", "2i", 0.445, 0.4094, 0.3178], ["Tl", "2i", 0.456, 0.9355, 0.837], ["Mn", "2i", 0.0147, 0.7464, 0.75], ["Mn", "2i", 0.4735, 0.2588, 0.7478], ["Br", "2i", 0.1054, 0.1397, 0.1371], ["Br", "2i", 0.1089, 0.6381, 0.613], ["Br", "2i", 0.1368, 0.4204, 0.1359], ["Br", "2i", 0.1673, 0.1555, 0.8016], ["Br", "2i", 0.1829, 0.9248, 0.614], ["Br", "2i", 0.2007, 0.6311, 0.3263], ["Br", "2i", 0.2954, 0.1676, 0.373], ["Br", "2i", 0.3164, 0.3822, 0.5633], ["Br", "2i", 0.3326, 0.7038, 0.8405], ["Br", "2i", 0.3573, 0.8594, 0.0932], ["Br", "2i", 0.3603, 0.3959, 0.8352], ["Br", "2i", 0.4254, 0.8712, 0.3707]], "relaxed_in": "r²SCAN+U+rVV10 (U = 1.7 eV on Mn)", "starting_structure": "a calculated one from the Alexandria database"}, "values": {"mean_charges_e": {"Tl": 0.77, "Mn": 1.35, "Br": -0.61}, "charges_of_unlike_sites_e": {"Tl1": 0.68, "Tl2": 0.68, "Tl3": 1.09, "Tl4": 1.1, "Tl5": 0.7, "Tl6": 0.71, "Tl7": 0.7, "Tl8": 0.71, "Br1": -0.65, "Br2": -0.58, "Br3": -0.66, "Br4": -0.65, "Br5": -0.53, "Br6": -0.58, "Br7": -0.57, "Br8": -0.52, "Br9": -0.65, "Br10": -0.67, "Br11": -0.65, "Br12": -0.59}, "mean_basin_volumes_Å3": {"Tl": 29.1, "Mn": 12.4, "Br": 35.6}}, "ground_state": {"method": "r²SCAN+U+rVV10", "program": "our DFT code", "energy_above_hull_meV_per_atom": 48, "magnetic_order": "antiferromagnetic"}, "notes_on_the_results": {"notes": ["The remaining notes are on the crystal's structure and ground state.", "The crystal's relaxation began in space group P2_1/c with 20 atoms in the primitive cell, and didn't keep that symmetry.", "Against the structure on which the magnetic orders were first compared, the lowest one's relaxation strains the crystal by up to 1.9% and shifts atoms by up to 0.46 Å.", "The ground state's band edges weren't searched for again with spin–orbit coupling, so its gap with that may be too wide."]}, "run_times": {"this_property": ["Our DFT code, r²SCAN+U+rVV10 single point with Bader charges (80 atoms, 24 k-points, spin-polarised): 6.8 min on 32 vCPUs (Intel Xeon)."]}}